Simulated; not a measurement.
{"formula": "HfZr2Rh", "space_group": "P4/mmm", "property": "Bader charges", "method": {"name": "r²SCAN, with Bader's analysis of the density", "program": "our DFT code", "known_error": "In our tests on over 100 crystals, our DFT code's and VASP's mean charges of an element differed by 0.01 e in the median, and by about 0.3 e at most, in perchlorates, where our DFT code's match a calculation with all the electrons."}, "notes": ["A Bader charge is not an oxidation state: in a salt it's usually smaller, and in an alloy it also counts how the atoms share the space.", "Our own script averages the atoms' charges, and gives any maximum of the density on a bond between two like atoms of a non-metal or metalloid to those atoms.", "Electrons between the atoms, as in an electride, count as an atom's unless the density has a maximum there.", "The values leave out spin–orbit coupling."], "values": {"mean_charges_e": {"Hf": -0.24, "Zr": 0.96, "Rh": -1.68}, "mean_basin_volumes_Å3": {"Hf": 23.5, "Zr": 16.8, "Rh": 23.0}}, "structure": {"cell": {"a": 3.305, "c": 7.331}, "sites": [["Hf", "1a", 0, 0, 0], ["Zr", "2h", 0.5, 0.5, 0.2795], ["Rh", "1b", 0, 0, 0.5]], "relaxed_in": "r²SCAN", "starting_structure": "a calculated one from the Alexandria database"}, "ground_state": {"method": "r²SCAN", "program": "our DFT code", "energy_above_hull_meV_per_atom": 60, "magnetic_order": "none"}, "run_times": {"this_property": ["Our DFT code, r²SCAN single point with Bader charges (4 atoms, 2,700 k-points): 19 s on 4 vCPUs (AMD EPYC)."]}}